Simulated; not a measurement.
{"formula": "C11H21NO7", "space_group": "P2_1", "property": "refractive index and optical absorption", "method": {"name": "r²SCAN+rVV10 by independent particles, moved to HSE06's gap, without excitons, local fields, phonons or spin–orbit coupling", "program": "dft", "known_error": "In our tests on three crystals of molecules or rare-gas atoms the refractive index was 6 to 9% too high, partly because their relaxed cells are denser than the measured ones."}, "notes": ["The onsets rest on HSE06's gap, which is too narrow in such crystals, and leave out excitons, which lower a real edge and so take back much of that error, or reverse it. In our two tests, that gap lay 0.3 and 0.4 eV above the measured edge of absorption.", "Coordinates of k are in the reciprocal axes of the conventional cell.", "The remaining notes are on the crystal's structure and ground state.", "In a crystal of molecules, the gap in r²SCAN+rVV10 was typically 35 to 45% narrower than by G₀W₀ in our tests."], "values": {"refractive_index_at_long_wavelengths": 1.57, "electronic_permittivity": 2.46, "refractive_index_at_589_nm": 1.58, "refractive_index_at_589_nm_by_polarisation": {"nearly perpendicular to the ab plane": 1.55, "along b": 1.57, "at 6° from a": 1.63}, "birefringence_at_long_wavelengths": 0.067, "birefringence_at_589_nm": 0.072, "abbe_number": 65, "onset_of_direct_absorption_at_1_per_μm_eV": 5.99, "onset_above_band_gap_eV": 0.56, "onset_of_direct_absorption_at_10_per_μm_eV": 6.57, "direct_absorption_at_589_nm_per_μm": 0, "efficiency_of_an_ideal_solar_cell_0.5_μm_thick_by_direct_absorption_percent": 0.0}, "structure": {"cell": {"a": 4.951, "b": 7.866, "c": 16.761, "beta": 95.74}, "sites": [["C", "2a", 0.0224, 0, 0.1908], ["C", "2a", 0.0199, 0.1829, 0.1619], ["C", "2a", 0.0638, 0.4549, 0.557], ["C", "2a", 0.0884, 0.3352, 0.6985], ["C", "2a", 0.1074, 0.1972, 0.8349], ["C", "2a", 0.1202, 0.3754, 0.87], ["C", "2a", 0.2003, 0.4809, 0.4822], ["C", "2a", 0.2245, 0.3544, 0.6222], ["C", "2a", 0.2279, 0.1996, 0.7542], ["C", "2a", 0.3577, 0.7916, 0.6453], ["C", "2a", 0.4206, 0.9522, 0.6915], ["H", "2a", 0.1065, 0.6572, 0.1751], ["H", "2a", 0.0154, 0.9867, 0.704], ["H", "2a", 0.0923, 0.4627, 0.9777], ["H", "2a", 0.1261, 0.7996, 0.3157], ["H", "2a", 0.0873, 0.5691, 0.4415], ["H", "2a", 0.1216, 0.262, 0.2094], ["H", "2a", 0.1363, 0.1914, 0.1097], ["H", "2a", 0.2375, 0.9617, 0.2027], ["H", "2a", 0.1941, 0.7177, 0.0291], ["H", "2a", 0.2116, 0.3579, 0.452], ["H", "2a", 0.1757, 0.7295, 0.6623], ["H", "2a", 0.2406, 0.9663, 0.8694], ["H", "2a", 0.2677, 0.23, 0.5968], ["H", "2a", 0.3109, 0.707, 0.9105], ["H", "2a", 0.3345, 0.4126, 0.882], ["H", "2a", 0.3289, 0.8235, 0.5815], ["H", "2a", 0.4093, 0.5238, 0.4965], ["H", "2a", 0.424, 0.4145, 0.6349], ["H", "2a", 0.4708, 0.6169, 0.0443], ["H", "2a", 0.4442, 0.2296, 0.7651], ["H", "2a", 0.4702, 0.2051, 0.3453], ["O", "2a", -0.0055, 0.3781, 0.9423], ["O", "2a", 0.1053, 0.4959, 0.7372], ["O", "2a", 0.1641, 0.008, 0.4361], ["O", "2a", 0.2477, 0.7485, 0.8563], ["O", "2a", 0.2515, 0.0845, 0.8896], ["O", "2a", 0.3055, 0.6289, 0.0068], ["O", "2a", 0.3453, 0.5087, 0.2965], ["N", "2a", 0.2067, 0.0343, 0.7165]], "relaxed_in": "r²SCAN+rVV10", "starting_structure": "a measured one from the Crystallography Open Database"}, "ground_state": {"method": "r²SCAN+rVV10", "program": "dft", "energy_above_hull_meV_per_atom": 152, "magnetic_order": "none"}, "notes_on_the_results": {"notes": ["Every transition is moved up by 1.32 eV, which makes the least direct gap 5.45 eV, as in HSE06. The band gap in HSE06 is 5.42 eV, and without phonons nothing is absorbed between the two.", "The transition across r²SCAN+rVV10's least direct gap, at the zone-boundary point k = (0.5, 0, −0.5), is forbidden or nearly so: its Kane energy 2|p|²/m is under 0.01 eV. The first transition at that point whose mean Kane energy is 1 eV or more lies 2.36 eV higher.", "Direct absorption that is under 1 per μm, but can still matter in a thick piece, begins at the least direct gap of 5.45 eV.", "Some polarisation reaches 1 per μm at 5.95 eV, and at 6.03 eV all of them do, a spread of 0.08 eV. The first polarisation lies at 39° from a and the last at 9° from a, 30° apart.", "Up to 12 eV, the mean ε₂, smoothed by 0.1 eV, has peaks of 0.55 at 6.7 eV, 1.6 at 8.5 eV and 1.5 at 9.8 eV.", "The remaining notes are on the crystal's structure and ground state.", "Its volume ends 6% smaller than in the measured structure from which it began. The calculation leaves out thermal and zero-point expansion."]}, "run_times": {"this_property": ["HSE06 single point with band energies (80 atoms, 8 k-points, bands at 7 k-points): 52 s on 16 vCPUs (AMD EPYC).", "r²SCAN+rVV10 single point with independent-particle optics (80 atoms, 30 k-points, 284 bands, k·p interpolation between the k-points): 1.7 min on 16 vCPUs (Intel Xeon).", "r²SCAN+rVV10 single point with independent-particle optics (80 atoms, 30 k-points, 1 k-point for the optics, 113 empty bands): 66 s on 16 vCPUs (Intel Xeon).", "Together these used 58 vCPU-minutes."]}}